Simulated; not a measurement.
{"case": "S in place of As at the interface of In₀.₂₅Ga₀.₇₅As on GaAs(001)", "method": "The results below are calculated by density functional theory, and not measured. Each follows the name of its functional. The learned potential PET-MAD relaxed 72 starting structures. From its lowest and displacements of the best, r²SCAN in our DFT code (PAW, 500 eV, Gaussian smearing of 0.1 eV) relaxed 18 to 0.02 eV/Å on a shifted 3×3 k-mesh, and gave the listed sites' values on 7×7. The cell keeps the clean superlattice's size. HSE06, also in our DFT code, ran on the whole cell at r²SCAN's structures. Its value is its difference from r²SCAN on 2×2, added to r²SCAN's. Taking that on 2×2 with another shift instead moves the energies and shifts that are given by up to 0.01 eV. Band edges are the bulk crystal's in the same functional, placed in the cell by the potential at its atoms. For the lower density, only each region's lowest site, and any undistorted rival of a distorted one, were relaxed again by r²SCAN in a wider cell, with spin where they had it and values on 4×4. The meshes leave a change of under about 0.03 eV between the densities unresolved. A site has spin only where a moment is given. Nothing has spin–orbit coupling.", "check_against_measurements": "Eight partition energies, of B, P and As between Si or Ge and SiGe and of Be and Zn at junctions on GaAs and InP, were compared with values worked out from measured concentrations, after scaling to the measured alloy where that differed. r²SCAN had the preferred side right in all eight and missed them by 0.05 eV (root mean square), and HSE06 by 0.07 eV, against 0.12 eV for guessing no preference. Arsenic was tested only against Ge, and the values on Si are means over two ordered alloys, of which that with 25% Ge gave P no preference. No measurement tested the segregation energies to the interface itself, the shifts, the offsets, any interstitial, any other dopant or host, or any other sort of junction.", "numerical_checks": "In 13 cases at such junctions, r²SCAN single points in VASP came within 0.02 eV of our DFT code's for one segregation energy each and any shift, and a finer k-mesh moved those by up to 0.02 eV. A longer search found no lower site for that energy. In eight more, with Li, Na, Cu, Br, Tl, Pb, Sc and Cd, r²SCAN in VASP came within 0.03 eV.", "limits": "This is one ordered interface at 0 K, with one dopant atom in each cell. It has no steps, dislocations, vacancies, clusters or second phases, which can dominate a real sample, and nothing tests whether so much of the dopant would dissolve.", "interface": "Calculated figures here are r²SCAN's, unless another method is named. The cell is a coherent (001) superlattice of 28 Å of GaAs and 29 Å of In₀.₂₅Ga₀.₇₅As, in the zinc-blende structure, at r²SCAN's lattice constant of GaAs (a = 5.667 Å). The In₀.₂₅Ga₀.₇₅As is compressed by 2.0% in the plane. The In₀.₂₅Ga₀.₇₅As is an ordered stand-in for the random alloy, in which every As has one In and three Ga neighbours. Its cation planes are alternately half In and pure Ga, and the boundary is taken at the plane of Ga before the first with In. The atoms and the period were relaxed in r²SCAN from the ideal lattice's sites. No intermixed or stepped interface was tried, and there are no dislocations.", "definitions": "The segregation energy is that of the cell with S on the lowest site found at the interface, less that with it on the lowest found in one side's interior, both in place of As. It is negative where the dopant prefers the interface, which reaches from about 4.5 Å under the boundary to 3.7 Å over it. The boundary is the height at which GaAs, below, meets In₀.₂₅Ga₀.₇₅As. The energies in sites count from that lowest site at the interface. Every cell is neutral and has one dopant, so in an interior too the dopants form a sheet. Its carriers can pass to the other side, 1 to 2 nm away, so that reference isn't a bulk crystal's at a set Fermi level. The shift is the rise that the dopant gives to the bands of In₀.₂₅Ga₀.₇₅As against those of GaAs, from the electrostatic potential at each side's deep atoms, followed along its slope to the boundary. Only one of the cell's two interfaces is doped. An offset is the edge of In₀.₂₅Ga₀.₇₅As less that of GaAs. It wasn't tried in place of Ga or In or as an interstitial, where it may lie lower.", "dopant_density_in_1e14_per_cm2": 1.56, "segregation_energy_eV": {"from the interior of GaAs": {"r2SCAN": -0.15, "HSE06": -0.13}, "from the interior of In₀.₂₅Ga₀.₇₅As": {"r2SCAN": 0.05, "HSE06": 0.04}}, "band_offset_shift_eV": {"r2SCAN": null, "HSE06": null}, "lowest_site_at_the_interface": {"relaxed_in": "r2SCAN", "place": "the first atomic layer of In₀.₂₅Ga₀.₇₅As", "sort": "in place of As", "height_over_the_boundary_A": 1.4, "neighbours": "3 Ga at 2.47 to 2.49 Å and 1 In at 2.60 Å", "replaces_atom": 81}, "partition_energy_eV": {"inside In₀.₂₅Ga₀.₇₅As less inside GaAs": {"r2SCAN": -0.19, "HSE06": -0.17}}, "band_offsets_eV": {"r2SCAN": {"clean": {"valence": 0.11, "conduction": -0.23}}, "HSE06": {"clean": {"valence": 0.12, "conduction": -0.24}}}, "at_a_lower_density_in_r2SCAN": {"dopant_density_in_1e14_per_cm2": 0.78, "segregation_energy_eV": {"from the interior of GaAs": -0.17, "from the interior of In₀.₂₅Ga₀.₇₅As": 0.05}, "band_offset_shift_eV": null, "neighbours_at_the_interface": "3 Ga at 2.47 to 2.49 Å and 1 In at 2.60 Å"}, "sites": [{"relaxed_in": "r2SCAN", "place": "the interior of GaAs", "sort": "in place of As", "height_over_the_boundary_A": -15.6, "neighbours": "4 Ga at 2.48 Å", "replaces_atom": 33, "counts_as_the_interface": false, "energy_eV": {"r2SCAN": 0.15, "HSE06": 0.13}}, {"relaxed_in": "r2SCAN", "place": "the eighth atomic layer of GaAs", "sort": "in place of As", "height_over_the_boundary_A": -9.9, "neighbours": "4 Ga at 2.47 to 2.48 Å", "replaces_atom": 49, "counts_as_the_interface": false, "energy_eV": {"r2SCAN": 0.14}}, {"relaxed_in": "r2SCAN", "place": "the fourth atomic layer of GaAs", "sort": "in place of As", "height_over_the_boundary_A": -4.3, "neighbours": "4 Ga at 2.46 to 2.50 Å", "replaces_atom": 65, "counts_as_the_interface": true, "energy_eV": {"r2SCAN": 0.13}, "band_offset_shift_eV": {"r2SCAN": null}}, {"relaxed_in": "r2SCAN", "place": "the second atomic layer of GaAs", "sort": "in place of As", "height_over_the_boundary_A": -1.4, "neighbours": "4 Ga at 2.45 to 2.49 Å", "replaces_atom": 73, "counts_as_the_interface": true, "energy_eV": {"r2SCAN": 0.12, "HSE06": 0.11}, "band_offset_shift_eV": {"r2SCAN": null, "HSE06": null}}, {"relaxed_in": "r2SCAN", "place": "the first atomic layer of In₀.₂₅Ga₀.₇₅As", "sort": "in place of As", "height_over_the_boundary_A": 1.4, "neighbours": "3 Ga at 2.47 to 2.49 Å and 1 In at 2.60 Å", "replaces_atom": 81, "counts_as_the_interface": true, "energy_eV": {"r2SCAN": 0.0, "HSE06": 0.0}, "band_offset_shift_eV": {"r2SCAN": null, "HSE06": null}}, {"relaxed_in": "r2SCAN", "place": "the interior of In₀.₂₅Ga₀.₇₅As", "sort": "in place of As", "height_over_the_boundary_A": 13.2, "neighbours": "3 Ga at 2.48 Å and 1 In at 2.58 Å", "replaces_atom": 113, "counts_as_the_interface": false, "energy_eV": {"r2SCAN": -0.05, "HSE06": -0.04}}], "change_in_an_electrons_potential_energy": {"about": "In r²SCAN, with the dopant on that lowest site: the median over the other atoms in slices of 4 Å, against the deep atoms of GaAs.", "height_over_the_boundary_A": [-26, -22, -18, -14, -10, -6, -2, 1, 6, 10, 14, 18, 22, 26, 29], "eV": [0.06, 0.05, 0.03, 0.0, -0.04, -0.11, -0.22, -0.3, -0.15, -0.03, 0.03, 0.06, 0.08, 0.08, 0.07]}, "why_null": ["For r²SCAN's shift, HSE06's shift, the lower density's shift and a shift in sites: the doped cell has a partly filled band or bent bands, so that the shift depends on where it's read."], "structures": {"about": "Cartesian positions in Å, both relaxed in r²SCAN. The doped one has the lowest site at the interface, and began from PET-MAD's relaxed structure. Atoms count from 1.", "cell": [[8.0147, 0.0, 0.0], [0.0, 8.0147, 0.0], [0.0, 0.0, 57.7388]], "boundary_z": 27.62, "clean": ["As 4.007 2.028 0.699", "As -0.001 6.035 0.699", "As 4.007 5.987 0.699", "As -0.001 1.980 0.699", "Ga -0.001 0.000 2.137", "Ga 4.007 4.008 2.137", "Ga 4.007 0.000 2.095", "Ga -0.001 4.007 2.095", "As 2.012 0.000 3.533", "As 6.020 4.007 3.533", "As 6.001 0.000 3.533", "As 1.994 4.007 3.533", "Ga 2.003 2.004 4.950", "Ga 6.010 6.011 4.950", "Ga 2.003 6.011 4.950", "Ga 6.011 2.004 4.950", "As 4.007 2.006 6.367", "As 0.000 6.014 6.367", "As 4.007 6.008 6.367", "As 0.000 2.001 6.367", "Ga 0.000 0.000 7.786", "Ga 4.007 4.007 7.786", "Ga 4.007 0.000 7.781", "Ga -0.001 4.007 7.781", "As 2.004 0.000 9.200", "As 6.011 4.007 9.201", "As 6.010 0.000 9.201", "As 2.002 4.007 9.201", "Ga 2.003 2.003 10.618", "Ga 6.010 6.011 10.617", "Ga 2.003 6.011 10.617", "Ga 6.011 2.004 10.618", "As 4.007 2.003 12.034", "As 0.000 6.011 12.034", "As 4.007 6.010 12.034", "As 0.000 2.003 12.034", "Ga 0.000 0.000 13.451", "Ga 4.007 4.007 13.451", "Ga 4.007 -0.001 13.451", "Ga 0.000 4.007 13.451", "As 2.003 -0.001 14.868", "As 6.010 4.007 14.868", "As 6.011 0.000 14.868", "As 2.004 4.007 14.868", "Ga 2.003 2.003 16.285", "Ga 6.011 6.011 16.285", "Ga 2.003 6.010 16.285", "Ga 6.011 2.003 16.285", "As 4.007 2.002 17.702", "As 0.000 6.009 17.702", "As 4.007 6.011 17.702", "As 0.000 2.004 17.702", "Ga 0.000 -0.001 19.116", "Ga 4.007 4.007 19.117", "Ga 4.007 -0.001 19.121", "Ga 0.000 4.006 19.121", "As 2.001 -0.001 20.536", "As 6.008 4.007 20.536", "As 6.013 -0.001 20.536", "As 2.006 4.006 20.536", "Ga 2.003 2.003 21.953", "Ga 6.011 6.010 21.953", "Ga 2.003 6.010 21.952", "Ga 6.010 2.003 21.953", "As 4.007 1.994 23.369", "As -0.001 6.001 23.369", "As 4.007 6.020 23.369", "As -0.001 2.012 23.369", "Ga -0.001 -0.001 24.765", "Ga 4.007 4.007 24.765", "Ga 4.006 0.000 24.808", "Ga -0.001 4.007 24.808", "As 1.979 0.000 26.203", "As 5.986 4.007 26.203", "As 6.034 -0.001 26.203", "As 2.027 4.007 26.203", "Ga 2.003 2.003 27.622", "Ga 6.010 6.011 27.622", "Ga 2.002 6.011 27.622", "Ga 6.010 2.003 27.622", "As 4.006 1.900 29.031", "As -0.001 5.907 29.031", "As 4.006 6.116 29.031", "As -0.001 2.108 29.031", "In -0.002 0.000 30.529", "In 4.005 4.008 30.529", "Ga 4.006 0.001 30.583", "Ga -0.002 4.008 30.583", "As 2.067 0.001 32.084", "As 6.074 4.008 32.084", "As 5.945 0.001 32.084", "As 1.937 4.008 32.084", "Ga 2.002 2.005 33.498", "Ga 6.009 6.012 33.498", "Ga 2.002 6.012 33.497", "Ga 6.009 2.004 33.498", "As 4.006 1.923 34.911", "As -0.002 5.930 34.911", "As 4.005 6.093 34.911", "As -0.002 2.086 34.911", "In -0.001 0.001 36.434", "In 4.006 4.009 36.435", "Ga 4.006 0.001 36.441", "Ga -0.002 4.008 36.442", "As 2.079 0.001 37.966", "As 6.086 4.008 37.966", "As 5.934 0.001 37.965", "As 1.926 4.008 37.966", "Ga 2.003 2.005 39.379", "Ga 6.010 6.012 39.380", "Ga 2.002 6.012 39.379", "Ga 6.010 2.004 39.379", "As 4.006 1.927 40.793", "As -0.001 5.934 40.793", "As 4.006 6.090 40.793", "As -0.001 2.083 40.793", "In 0.000 0.001 42.320", "In 4.008 4.008 42.320", "Ga 4.007 0.001 42.320", "Ga 0.000 4.008 42.320", "As 2.081 0.001 43.848", "As 6.089 4.008 43.848", "As 5.933 0.001 43.847", "As 1.925 4.008 43.847", "Ga 2.003 2.005 45.261", "Ga 6.011 6.012 45.262", "Ga 2.003 6.012 45.261", "Ga 6.010 2.004 45.261", "As 4.007 1.928 46.675", "As 0.000 5.936 46.675", "As 4.007 6.088 46.675", "As 0.000 2.080 46.675", "In 0.000 0.001 48.206", "In 4.008 4.008 48.207", "Ga 4.007 0.001 48.199", "Ga 0.000 4.008 48.199", "As 2.085 0.001 49.730", "As 6.093 4.008 49.730", "As 5.930 0.000 49.729", "As 1.923 4.008 49.730", "Ga 2.004 2.004 51.143", "Ga 6.011 6.012 51.143", "Ga 2.004 6.011 51.143", "Ga 6.011 2.004 51.143", "As 4.007 1.939 52.557", "As 0.000 5.947 52.557", "As 4.007 6.076 52.557", "As 0.000 2.068 52.557", "In 0.000 0.000 54.111", "In 4.007 4.007 54.112", "Ga 4.007 0.000 54.058", "Ga 0.000 4.007 54.058", "As 2.108 0.000 55.610", "As 6.115 4.007 55.610", "As 5.906 0.000 55.609", "As 1.899 4.008 55.610", "Ga 2.003 2.004 57.019", "Ga 6.011 6.011 57.019", "Ga 2.003 6.011 57.019", "Ga 6.010 2.004 57.019"], "doped": ["As 3.999 2.040 0.689", "As -0.008 6.047 0.689", "As 4.000 5.999 0.689", "As -0.008 1.991 0.690", "Ga -0.008 0.013 2.127", "Ga 4.000 4.020 2.127", "Ga 4.000 0.013 2.083", "Ga -0.008 4.020 2.083", "As 2.005 0.017 3.522", "As 6.013 4.025 3.522", "As 5.994 0.017 3.522", "As 1.986 4.025 3.522", "Ga 1.996 2.022 4.937", "Ga 6.003 6.029 4.937", "Ga 1.996 6.029 4.937", "Ga 6.003 2.022 4.937", "As 4.000 2.029 6.353", "As -0.008 6.036 6.354", "As 4.000 6.031 6.354", "As -0.008 2.024 6.354", "Ga -0.008 0.024 7.772", "Ga 4.000 4.031 7.772", "Ga 3.999 0.024 7.766", "Ga -0.008 4.031 7.767", "As 1.997 0.029 9.186", "As 6.004 4.035 9.186", "As 6.002 0.029 9.186", "As 1.995 4.035 9.186", "Ga 1.996 2.033 10.602", "Ga 6.003 6.041 10.601", "Ga 1.996 6.041 10.601", "Ga 6.003 2.033 10.602", "As 3.999 2.037 12.019", "As -0.008 6.046 12.016", "As 3.999 6.045 12.018", "As -0.008 2.037 12.018", "Ga -0.008 0.034 13.433", "Ga 3.999 4.043 13.434", "Ga 3.999 0.035 13.435", "Ga -0.008 4.044 13.432", "As 1.995 0.039 14.851", "As 6.004 4.048 14.849", "As 6.004 0.039 14.851", "As 1.995 4.048 14.849", "Ga 1.994 2.046 16.263", "Ga 6.002 6.051 16.267", "Ga 1.996 6.051 16.268", "Ga 6.005 2.045 16.263", "As 3.999 2.051 17.675", "As -0.008 6.053 17.685", "As 3.999 6.056 17.686", "As -0.008 2.049 17.683", "Ga -0.008 0.045 19.096", "Ga 3.999 4.050 19.097", "Ga 3.999 0.052 19.094", "Ga -0.008 4.051 19.104", "As 1.996 0.051 20.511", "As 5.999 4.054 20.519", "As 6.002 0.051 20.511", "As 1.999 4.054 20.519", "Ga 1.992 2.049 21.934", "Ga 6.005 6.065 21.926", "Ga 1.994 6.064 21.926", "Ga 6.006 2.050 21.934", "As 3.999 2.038 23.351", "As -0.008 6.065 23.342", "As 3.999 6.067 23.347", "As -0.008 2.061 23.361", "Ga -0.008 0.055 24.760", "Ga 3.999 4.053 24.739", "Ga 3.999 0.044 24.786", "Ga -0.008 4.066 24.778", "As 1.981 0.046 26.201", "As 5.979 4.057 26.181", "As 6.017 0.045 26.200", "As 2.019 4.058 26.182", "Ga 1.982 2.063 27.596", "Ga 6.010 6.048 27.609", "Ga 1.991 6.049 27.609", "Ga 6.018 2.062 27.595", "S 4.000 1.901 29.006", "As -0.007 5.926 29.021", "As 4.000 6.128 29.017", "As -0.008 2.128 29.022", "In -0.008 0.014 30.521", "In 4.000 4.012 30.517", "Ga 4.000 -0.006 30.612", "Ga -0.007 4.021 30.569", "As 2.053 -0.012 32.082", "As 6.067 3.979 32.062", "As 5.947 -0.012 32.082", "As 1.933 3.979 32.062", "Ga 1.995 1.985 33.503", "Ga 6.008 5.989 33.491", "Ga 1.993 5.989 33.491", "Ga 6.006 1.985 33.503", "As 4.000 1.910 34.909", "As -0.007 5.878 34.912", "As 4.000 6.077 34.891", "As -0.007 2.062 34.913", "In -0.007 -0.039 36.423", "In 4.001 4.000 36.432", "Ga 4.000 -0.021 36.437", "Ga -0.007 3.978 36.463", "As 2.071 -0.024 37.958", "As 6.074 3.979 37.971", "As 5.930 -0.024 37.958", "As 1.927 3.979 37.971", "Ga 2.002 1.975 39.382", "Ga 6.002 5.988 39.377", "Ga 1.998 5.988 39.377", "Ga 5.998 1.975 39.382", "As 4.000 1.895 40.800", "As -0.007 5.914 40.788", "As 4.000 6.068 40.792", "As -0.007 2.060 40.787", "In -0.008 -0.019 42.318", "In 4.000 3.984 42.317", "Ga 4.000 -0.026 42.327", "Ga -0.008 3.987 42.316", "As 2.072 -0.019 43.848", "As 6.082 3.990 43.843", "As 5.928 -0.019 43.848", "As 1.918 3.990 43.843", "Ga 1.995 1.988 45.258", "Ga 6.004 5.993 45.260", "Ga 1.995 5.993 45.260", "Ga 6.004 1.988 45.258", "As 3.999 1.916 46.670", "As -0.008 5.921 46.674", "As 3.999 6.074 46.671", "As -0.008 2.067 46.672", "In -0.008 -0.012 48.202", "In 3.999 3.995 48.202", "Ga 3.999 -0.011 48.194", "Ga -0.008 3.995 48.197", "As 2.077 -0.006 49.724", "As 6.084 4.001 49.725", "As 5.922 -0.006 49.724", "As 1.915 4.001 49.725", "Ga 1.996 1.999 51.137", "Ga 6.003 6.007 51.137", "Ga 1.996 6.007 51.137", "Ga 6.003 1.999 51.137", "As 3.999 1.939 52.550", "As -0.008 5.947 52.550", "As 3.999 6.075 52.551", "As -0.008 2.067 52.551", "In -0.008 0.000 54.105", "In 3.999 4.008 54.105", "Ga 3.999 0.001 54.050", "Ga -0.008 4.008 54.050", "As 2.100 0.007 55.602", "As 6.108 4.014 55.601", "As 5.898 0.007 55.602", "As 1.891 4.014 55.601", "Ga 1.996 2.012 57.010", "Ga 6.003 6.019 57.010", "Ga 1.996 6.019 57.010", "Ga 6.003 2.012 57.010"]}, "run_times": ["r²SCAN relaxation in our DFT code, 19 runs (160 atoms): 259 to 1,022 s each on 16 vCPUs (AMD EPYC, Intel Xeon).", "search of the dopant's sites with the learned potential PET-MAD (160 atoms): 172 s on 16 vCPUs (AMD EPYC).", "r²SCAN single point in our DFT code, 13 runs (160 atoms): 260 to 470 s each on 32 vCPUs (AMD EPYC).", "HSE06 single point in our DFT code, 10 runs (160 atoms): 145 to 228 s each on 32 vCPUs (AMD EPYC).", "r²SCAN single point in our DFT code, 10 runs (160 atoms): 93 to 151 s each on 16 vCPUs (AMD EPYC).", "r²SCAN relaxation in our DFT code, 4 runs (320 atoms): 176 to 518 s each on 32 vCPUs (AMD EPYC).", "r²SCAN single point in our DFT code, 4 runs (320 atoms): 582 to 1,915 s each on 60 vCPUs (Intel Xeon).", "r²SCAN band edges of a bulk crystal in our DFT code, 4 runs (2 to 8 atoms): 2 to 16 s each on 16 vCPUs (AMD EPYC).", "HSE06 band edges of a bulk crystal in our DFT code, 2 runs (2 to 8 atoms): 8 to 35 s each on 16 vCPUs (AMD EPYC)."]}